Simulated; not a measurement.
{"title": "A matched pair for the selective deposition of HfO₂: Hf(NMe₂)₄, with no inhibitor, on W(110) and on bare HfO₂", "precursor": "Hf(NMe₂)₄ [tetrakis(dimethylamido)hafnium]", "series": ["Selective deposition: Hf(NMe₂)₄ [tetrakis(dimethylamido)hafnium], with no inhibitor, on two surfaces. The first is bare W(110), and the second is each member in turn"], "method": "Plane-wave PAW DFT, on periodic slabs. Learned potentials quenched any glass and proposed the poses and paths, and r²SCAN+rVV10 refined the lowest, so it gives the structures, bond lengths and charges. The other functionals' energies are single points on those structures, with hybrids only where the slab has a gap. A lower pose or path may exist, and only a few sorts of first reaction were searched.", "known_errors": "Such calculations failed our test of whether they predict a measured selectivity. A kinetic rule, which we fixed beforehand, turned their energies into a call of growth on one surface, on the other, or with no selectivity. It was right for 22 of 50 published cases (44%), where always saying “no selectivity” is right for 25. Of the 25 selective cases it got 6 and had 3 backwards, and it called 9 of the other 25 selective. Where all the functionals agreed it was right for 19 of 38. On 24 further cases it got 11, as does that same guess. This tests the slabs, the energies and that rule together, and says nothing of any one energy's accuracy. The simpler comparisons of rates that are given here weren't tested themselves, and neither they nor the methods' agreement should be read as a forecast of whether or where a film grows. Each surface is one small, ideal patch, which is taken to stay as it is. A rate is that of the most reactive site that was found, however scarce, so a face with few such sites can seem as reactive as one with many. Steps, grain boundaries, dirt, later reactions, the precursor's decomposition in the gas and the growth of nuclei are left out, so a ratio of first steps' rates isn't a film's selectivity. This method's transition states missed our check against measurements: r²SCAN+rVV10 put 18 of 19, mostly of small molecules on silicon and metals, lower against the gas than experiments do, and was off by 0.38 eV on average (76% of their mean size, or 3.7 decades in a rate at 250 °C), and rev-vdW-DF2 by 0.30 eV (59%). A second check judged r²SCAN+rVV10's mean errors by pass marks that we fixed beforehand. Its measurements are mostly of small molecules, and its desorptions mostly of weakly bound ones, near 200 K. The 55 free-energy barriers to desorption from metals were 22% off, mostly too high, which passes, but is no better than guessing one value for all (rev-vdW-DF2 was 30% off, mostly too low, and misses). Without Au and Ag r²SCAN+rVV10's error is 32%, which would miss. The 31 on bare oxides and graphite were 18% off, which passes (rev-vdW-DF2 was 29% off, and misses). The 20 prefactors of desorption were 1.5 decades off, mostly too high, which only just passes, but is no better than guessing one value for all. The 16 free-energy barriers to a first reaction on metals were 26% off, mostly too low, which misses (rev-vdW-DF2 was 26% off, mostly too low, and misses). The 14 free-energy barriers to a layer's decomposition on metals were 51% off, mostly too high, which misses, and is no better than guessing one value for all (rev-vdW-DF2 was 50% off, and misses). The worst was four times too high, in a perfect layer that left its fragments no free site, and 3 more layers gave no value. The 10 chances that a precursor reacts at a collision were 4.2 decades off, too high in 8, which misses, and is no better than guessing one value for all (rev-vdW-DF2 was 4.0 decades off, too high in 8, and misses). About half of those references are our estimates from the dose that saturates a face, whereas the calculation is for its best site. The 12 chances that H₂ or CH₄ reacts at a collision with a metal were 1.6 decades off, too high in 12, which passes (rev-vdW-DF2 was 1.0 decades off, too high in 10, and passes). The 43 full layers' densities were 27% off, which misses. On metals the outcome was right for 42 of 43 molecules that react on heating, and 18 of 27 that leave whole, which misses. Another 5 of its slowest cases hadn't ended. No rate was checked for a precursor of Mo, Ru or Hf, on a native oxide, or for any precursor on a layer.", "definitions": "Energies are electronic ones, in eV, with no zero-point term. A binding energy, a top and a reaction energy count from the surface and the molecule apart, and are negative where they lie lower. A reaction's top is its highest saddle, or what stands in for one, and its products may lie higher still. Its barrier is that top above the whole molecule's bound state, as it's given. No barrier was searched between that state and the gas or a path's start, so the desorption barrier is taken as the binding's size. A reaction's values are those of the site where its path was followed, and its product may lie lower at another. A table of the fastest reaction's rates takes each method's own fastest at each temperature. A star marks what is bound to the surface, and ·H a molecule or ligand that has taken up a hydrogen.", "rates": {"about": "Rates are by transition-state theory, from each named method's energies on r²SCAN+rVV10's structures, with a value for each temperature. The spread is the range of the methods' logarithms. rev-vdW-DF2 and optB88-vdW are close kin, so their agreement shows little. Gases are ideal, with their translation, rigid rotation, symmetry number and spin. Calculated vibrations are r²SCAN+rVV10's harmonic ones, of the whole molecule and of the surface's light atoms that it engages. A small imaginary one counts as real, and any under 50 cm⁻¹ is raised to that. Estimated vibrations come from a rule of ours, which turns a gas's rigid motions into soft vibrations and is fitted to calculated ones, so their prefactors are only typical ones. On 919 calculated states, most of them outside that fit, it misses the free energy's thermal part by 12% on average (about 13-fold in a rate at 280 °C), and by far more with bulky ligands, so it's shifted to match a like calculated state where there is one. Every site is taken to cover 0.2 nm², to match the calculated one, to ignore its neighbours and to trap each molecule that strikes it while it's empty. Desorption follows from that by detailed balance. “At once” marks a constant over kT/h, about 10¹³ s⁻¹, where this theory fails and no spread is given. A reaction's rate is how fast an unreacted site is converted for good, if that were its only reaction. A product can fall back until its by-product leaves, or until a further step uses it up, which is assumed to take a second. Only the time that a site spends unreacted is counted, so a rate can exceed that step's. An H atom that splits off an arriving molecule on a metal is assumed not to return. The rate includes the wait for a molecule, so it can't exceed the collisions, and methods that all reach that limit may still differ on the barrier. Tunnelling, other conformers and a weakly bound molecule's free gliding are left out, so the spread isn't the whole error. These are single steps on an ideal face, and not rates of growth.", "celsius": [150, 250, 350], "pressures_Pa": {"precursor": 10}}, "surfaces": {"W(110)": {"is": "bare W(110)", "work_function_eV": {"r²SCAN+rVV10": 4.99}}, "bare HfO₂": {"is": "bare amorphous HfO₂", "note": "This is one patch of 1.2 nm² of one glass, whose sites differ from each other and from other patches'.", "slab's_band_edges_from_the_vacuum_eV": {"r²SCAN+rVV10": {"highest_filled": -7.09, "lowest_empty": -2.8}, "HSE06-D3(BJ)": {"highest_filled": -7.79, "lowest_empty": -2.43}}}}, "precursor_on_the_clean_surfaces": {"W(110)": {"cell": "1.13 nm², 64 atoms before the gas, 3×3 k-points and 510 eV", "whole_molecule": {"held_by": "3 bonds between its Hf and the face's W and 3 bonds between its N and the face's W", "shortest_distances_Å": {"its Hf to the face's W": 2.97, "its N to the face's W": 2.3}, "its_most_stretched_bond": "Hf–N, by 7%", "bader_charge_of_the_bound_molecule_e": -0.37, "binding_energy_eV": {"r²SCAN+rVV10": -4.02, "rev-vdW-DF2": -3.41, "optB88-vdW": -3.36, "spread": "0.66 eV (16%)"}, "vibrations": "calculated", "desorption": {"log10_prefactor_per_second_at_250_C": 23.8, "log10_rate_constant_per_second": {"r²SCAN+rVV10": [-23.7, -14.6, -8.5], "rev-vdW-DF2": [-16.6, -8.8, -3.6], "optB88-vdW": [-15.9, -8.3, -3.2], "spread": [7.8, 6.3, 5.3]}}}, "fastest_reaction_by_r²SCAN+rVV10_at_250_C": {"equation": "Hf(NMe₂)₄ → C₈H₂₃HfN₄* + H*, by C–H scission", "sort": "scission of one of its C–H bonds", "lengths_at_its_top_Å": {"C–H, parting": 1.48}, "bader_charge_of_the_gas's_atoms_at_its_end_e": -1.24, "barrier_eV": {"r²SCAN+rVV10": 0.4, "rev-vdW-DF2": 0.37, "optB88-vdW": 0.44, "spread": "0.07 eV (18%)"}, "reaction_energy_eV": {"r²SCAN+rVV10": -4.89, "rev-vdW-DF2": -4.13, "optB88-vdW": -3.96, "spread": "0.93 eV (19%)"}, "vibrations": "calculated", "log10_prefactor_per_second_at_250_C": 13.2}, "log10_rate_of_the_fastest_reaction_per_site_per_second": {"r²SCAN+rVV10": [4.1, 4.1, 4.0], "rev-vdW-DF2": [4.1, 4.1, 4.0], "optB88-vdW": [4.1, 4.1, 4.0], "spread": [0.0, 0.0, 0.0]}, "other_reactions": [{"equation": "Hf(NMe₂)₄ → Hf(NMe₂)₃* + NMe₂*", "doubts": ["Some of these results are doubtful; see the notes after them."], "r²SCAN+rVV10": {"reaction_energy_eV": -4.24}, "notes_on_the_results": {"doubts": ["At 250 °C its product mostly falls back.", "One of its bonds parts where no saddle was located, so its saddle is that of another stage."]}}]}, "bare HfO₂": {"cell": "1.19 nm², 93 atoms before the gas, 1×1 k-points and 540 eV", "doubts": ["Some of these results are doubtful; see the notes after them."], "whole_molecule": {"held_by": "1 bond between its Hf and the face's O and 2 bonds between its N and the face's Hf", "shortest_distances_Å": {"its Hf to the face's O": 1.99, "its N to the face's Hf": 2.22}, "its_most_stretched_bond": "Hf–N, by 22%", "bader_charge_of_the_bound_molecule_e": 0.11, "binding_energy_eV": {"r²SCAN+rVV10": -3.91, "rev-vdW-DF2": -3.29, "optB88-vdW": -3.69, "HSE06-D3(BJ)": -4.06, "ωB97M-V": -4.16, "spread": "0.87 eV (22%)"}, "vibrations": "calculated", "desorption": {"log10_prefactor_per_second_at_250_C": 23.3, "log10_rate_constant_per_second": {"r²SCAN+rVV10": [-21.4, -12.9, -7.1], "rev-vdW-DF2": [-14.1, -6.9, -2.1], "optB88-vdW": [-18.7, -10.7, -5.2], "HSE06-D3(BJ)": [-23.1, -14.2, -8.2], "ωB97M-V": [-24.4, -15.2, -9.1], "spread": [10.3, 8.3, 7.0]}}}, "fastest_reaction_by_r²SCAN+rVV10_at_250_C": {"equation": "Hf(NMe₂)₄ → Hf(NMe₂)₃* + NMe₂*", "doubts": ["Some of these results are doubtful; see the notes after them."], "sort": "scission of its Hf–NMe₂ bond", "lengths_at_its_top_Å": {"Hf–N, parting": 3.09, "Hf–O, forming": 1.96, "N–Hf, forming": 2.13}, "bader_charge_of_the_gas's_atoms_at_its_end_e": 0.12, "barrier_eV": {"r²SCAN+rVV10": 0.42, "rev-vdW-DF2": 0.36, "optB88-vdW": 0.34, "HSE06-D3(BJ)": 0.4, "ωB97M-V": 0.38, "spread": "0.08 eV (19%)"}, "reaction_energy_eV": {"r²SCAN+rVV10": -4.5, "rev-vdW-DF2": -3.88, "optB88-vdW": -4.3, "HSE06-D3(BJ)": -4.69, "ωB97M-V": -4.81, "spread": "0.93 eV (21%)"}, "vibrations": "calculated", "log10_prefactor_per_second_at_250_C": 13.4, "notes_on_the_results": {"doubts": ["Its reaction energy is that of a lower form of the product, to which no way was calculated."]}}, "log10_rate_of_the_fastest_reaction_per_site_per_second": {"r²SCAN+rVV10": [4.1, 4.1, 4.0], "rev-vdW-DF2": [4.1, 4.1, 4.0], "optB88-vdW": [4.1, 4.1, 4.0], "HSE06-D3(BJ)": [4.1, 4.1, 4.0], "ωB97M-V": [4.1, 4.1, 4.0], "spread": [0.0, 0.0, 0.0]}, "notes_on_the_results": {"doubts": ["The bound molecule has a bond far longer than in the gas (Hf–N, by 22%), so it's only loosely called whole."]}}}, "comparison": {"about": "These are calculated steps on ideal slabs, and no forecast of whether or where a film grows, even where the methods agree. A rule that we built on such steps called 22 of 50 published cases of selective deposition rightly (44%), where always saying “no selectivity” gets 25. What follows comes from the same states as the rates above. The precursor's uptake is how often an empty site gains it for at least a second. Where the bound molecule stays that long, every collision is assumed to count, less any that a calculated saddle before that state turns back. Otherwise it's the collisions times the chance of its likeliest reaction that leaves its central atom there. It has a range where a product can fall back or carry that atom off, or where the whole molecule, if it ignored its neighbours, would fill most sites but leaves within a second, as the further step that uses that state up takes a second or no time. Where r²SCAN+rVV10 has a by-product leave within that second, its calculated exit is the further step, and gives no range.", "log10_of_the_precursor's_uptake_on_W(110)_over_that_on_bare HfO₂": {"r²SCAN+rVV10": [0.0, 0.0, 0.0], "rev-vdW-DF2": [0.0, 0.0, 0.0], "optB88-vdW": [0.0, 0.0, 0.0], "spread": [0.0, 0.0, 0.0]}, "at_250_C": "By r²SCAN+rVV10, on W(110) the precursor binds by 4.0 eV and stays, and is assumed to be taken up at every collision, which is an upper limit, as any barrier on its way in is left out. On bare HfO₂ the precursor binds by 3.9 eV and stays, and is assumed to be taken up at every collision, which is an upper limit, as any barrier on its way in is left out. On bare HfO₂ its bound state already has a bond far longer than in the gas, and so is partly reacted. Its calculated uptake is within tenfold on the two by all 3 methods. It's over 1 s⁻¹ on both by all 3 methods."}, "run_times": {"about": "Measured hours of all the calculations that this pair draws on, most of which other records share. A card is a GPU.", "programs": ["dft", "dft", "PET-MAD-S 1.6.0", "simple-dftd3 1.7"], "r²SCAN+rVV10": {"core_hours": 408.89}, "rev-vdW-DF2": {"core_hours": 16.87}, "optB88-vdW": {"core_hours": 15.95}, "HSE06-D3(BJ)": {"core_hours": 18.17, "card_hours": 0.01}, "ωB97M-V": {"core_hours": 105.92, "card_hours": 0.01}, "searches, and other runs": {"core_hours": 106.11, "card_hours": 0.05}}}